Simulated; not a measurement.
{"subject": "A step of wet etching: the P–O bond of PO(OH)₂–OPO(OH)₂, attacked in water by HF with H₃O⁺, with 3 further water molecules", "context": "The cluster is a free molecule that stands for one site of phosphosilicate glass, with no lattice to hold it. The etchant is met in acidified HF. Clusters and etchants are crossed systematically, so this needn't be a workable etch, and one step's rate isn't a film's etch rate.", "cluster_smiles": "O=P(O)(O)[O:2][P:1](=O)(O)O", "etchant_smiles": "[FH:3].[OH3+]", "numbered_atoms": "1 is the centre, 2 leaves it, and 3 or an atom like it attacks. Protons on N, O, S and halogens are free to move, so the names are of the starting forms.", "total_charge": 1, "method": {"search": "A learned potential (OrbMol-v2), with a correction for the solvent that we fitted to DFT, searched at random for the complexes, intermediates and saddles, with protons passing directly or by way of the other molecules. It kept only paths on which the named etchant breaks the named bond, though a water may bind the centre too, and which leave the cluster's other bonds whole. So an attack by another of the molecules, on another bond or on a capping group may be faster. Most of that search ran on a quicker network that we taught to copy the potential, which then refined the lowest. All structures are closed shells, so no path by way of radicals, or of the solid's own electrons and holes, was searched.", "structures_and_vibrations": "B3LYP-D4 in PySCF, in a C-PCM continuum of water with SMD's radii (but at least 2 Å for metals), then converged the lowest candidates, followed each saddle downhill to both its ends by relaxations in short steps, and gave the vibrations, by differences of its forces. Its basis is def2-SVP on H to F, and def2-TZVP on heavier atoms without the main groups' f functions, with diffuse functions on N, chalcogens and halogens. Every structure, vibration and energy here is from DFT or beyond. ", "energies": "Final energies are single points by PySCF, in the def2-TZVPD basis with density fitting, in SMD's continuum of water at 25 °C, with SMD18's radii for Br and I and at least 2 Å for each metal. Elements past Kr have def2's scalar-relativistic core potentials, and there is no other relativity, no spin–orbit coupling and no counterpoise correction. The second continuum is C-PCM, with 1.2 times the van der Waals radii (1.32 Å for H, and at least 2.4 Å for metals) and no surface tensions. The values in a vacuum are on the same structures. There most ions with two or more negative charges don't bind their last electrons, which only the basis holds in. CCSD(T) is a composite estimate of its basis limit in a vacuum, with ωB97M-V's solvation energy added: Hartree–Fock in quadruple zeta, MP2's correlation extrapolated from triple and quadruple zeta (both by PySCF), and Psi4's DLPNO-CCSD(T) less its local MP2 in triple zeta, with its normal cut-offs, but for a tight one on pairs and looser ones on triples. The bases are jun-cc-pV(n+d)Z for H, B to F and Al to Cl, cc-pwCVnZ for the d block, and aug-cc-pwCVnZ less its highest diffuse shell for the heavier p block, with core potentials from Cu on. The d block's outer cores and the heavier p block's d shells are correlated, and other cores are frozen. On 14 small reactions of ours, the local approximation was 0.014 eV (0.6% of their mean size) from canonical CCSD(T) on average, and at most 0.04 eV (3%), and bound every complex a little too weakly.", "charges_and_bond_orders": "Charges, Wiberg's bond orders (both in intrinsic atomic orbitals) and frontier levels are ωB97M-V's in SMD. Atoms are numbered by their lines in that point's own structure, and angles are in degrees.", "free_energies": "A free energy adds to each method's energy the zero-point and thermal terms of a rigid rotor and harmonic oscillator, with Grimme's free-rotor entropy for soft modes, at 1 mol/L. Each state is the lowest arrangement that was found for it, with no symmetry number or entropy of conformers, so values are for one bond. Changes of conformer and of hydrogen bonds, the moves of protons away from an intermediate's centre or within the reactants' and products' complexes, and a metal's uptake of water are all taken to be fast.", "barriers_and_rates": "The barrier is the largest rise in free energy along the path, from the separate reactants, their complex, or any intermediate that is reached before that rise's top. B3LYP-D4, with estimated thermal terms, judges which minima off the path are so reached. But where such a minimum seemed deep enough to raise the barrier, and its way in lay within about 30 kJ/mol of that top, ωB97M-V at 25 °C settles it for all methods. Every method's barrier is along the path that is lowest by ωB97M-V, which needn't be its own lowest. Rates are Eyring's, with no tunnelling or recrossing. The continuum is that of pure water at 25 °C at every temperature, which is a rough stand-in for a hot or concentrated bath, and its own entropy is counted in the energy. Bringing molecules together costs a gas's entropy here, so a barrier from the separate reactants probably grows too fast with temperature, by roughly 15 kJ/mol in 100 K, and these rates give no reliable activation energy."}, "known_errors": "These calculations missed their check against measurements, in every method. On 31 measured rates of molecules in water, ωB97M-V's barriers are 13 kJ/mol (17%) off on average, which is over a hundredfold in rate. It orders 49 of 53 clearly different pairs of molecules' rates rightly, but its differences are about as far off as the measured ones are large. Against 19 etch rates of Si, Ge and their compounds, each taken as one site's barrier, it's 27 kJ/mol (30%) off, and orders only 16 of 21 clear pairs rightly, so it doesn't predict selectivities. Its 22 activation energies are 30 kJ/mol (51%) too low on average. No molecule tested an oxidation, fluoride's attack on Si, or any bond of Si or Ge but Si–O, and nothing tested HfO₂, ZrO₂, a low-k film or any III–V compound but AlN. For 11 hydrolyses on phosphorus, ωB97M-V's barriers are 12 kJ/mol (12%) off on average. In our own tests, three new searches in place of the one, with an earlier and less thorough way of following them up, moved 102 barriers by 4 kJ/mol (6%) on average, 13 of them by over 10, and by at most 26. Converging and vibrating the structures again in a triple-zeta basis on every atom moved 21 smaller cases' barriers by 1.2 kJ/mol (1.4%) on average, and by at most 4. The forces leave out the grid's response. Adding it, on a finer grid, moved 34 structures' free energies by 0.3 kJ/mol on average (0.4% of a typical barrier), and by at most 3.", "separate_reactants": {"about": "The zero of every level is the cluster alone at 1 mol/L, and the etchant together with its waters at 1 mol/L, each in the continuum. That leaves out the coming together of HF and H₃O⁺ from a dilute bath, whose free energy is +21 kJ/mol by ωB97M-V at 1 mol/L, from three waters round each.", "cluster": {"centre": "P6", "centre's_charge": 2.28, "centre's_neighbours": [{"atoms": "P6–O5", "group": "O(P), which leaves", "length_ang": 1.608, "bond_order": 0.7, "charge": -0.93, "hydrogen_bonds_accepted": 0}, {"atoms": "P6–O7", "group": "O", "length_ang": 1.475, "bond_order": 1.2, "charge": -1.03, "hydrogen_bonds_accepted": 1, "angle_from_the_leaving_atom": 110}, {"atoms": "P6–O8", "group": "OH", "length_ang": 1.564, "bond_order": 0.82, "charge": -0.83, "hydrogen_bonds_accepted": 0, "angle_from_the_leaving_atom": 106}, {"atoms": "P6–O9", "group": "OH", "length_ang": 1.561, "bond_order": 0.82, "charge": -0.83, "hydrogen_bonds_accepted": 0, "angle_from_the_leaving_atom": 104}], "highest_filled_eV": -11.633, "lowest_empty_eV": 0.634}, "etchant_with_its_waters": {"molecules": "HF + H₃O⁺ + 3 H₂O", "highest_filled_eV": -12.274, "imaginary_modes_counted_as_real_per_cm": ["30i"]}}, "mechanism": "associative: the centre takes a new group, and the bond breaks afterwards", "lowest_path_found": [{"point": "the reactants' complex", "molecules": "H₄P₂O₇ + HF + H₃O⁺ + 3 H₂O", "free_energy_at_25_C_kJ_per_mol": {"ωB97M-V": -15.4, "PBE0-D3(BJ)": -21.9, "r²SCAN-D4": -19.0, "LC-ωPBE-D3(BJ)": -14.1, "ωB97M-V in C-PCM": -7.8}, "energy_without_thermal_terms_by_ωB97M-V_kJ_per_mol": -89.5, "centre": "P6", "centre's_charge": 2.3, "centre's_neighbours": [{"atoms": "P6–O5", "group": "O(P), which leaves", "length_ang": 1.605, "bond_order": 0.69, "charge": -0.94, "hydrogen_bonds_accepted": 0}, {"atoms": "P6–O7", "group": "O", "length_ang": 1.479, "bond_order": 1.14, "charge": -1.0, "hydrogen_bonds_accepted": 1, "angle_from_the_leaving_atom": 111}, {"atoms": "P6–O8", "group": "OH", "length_ang": 1.559, "bond_order": 0.84, "charge": -0.86, "hydrogen_bonds_accepted": 0, "angle_from_the_leaving_atom": 106}, {"atoms": "P6–O9", "group": "OH", "length_ang": 1.551, "bond_order": 0.86, "charge": -0.86, "hydrogen_bonds_accepted": 0, "angle_from_the_leaving_atom": 103}]}, {"point": "saddle 1", "what": "Between the two ends of its descents, P6–F10 forms, H19 moves from F10 to O13, H25 moves from O13 to O11 and H28 moves from O14 to O1.", "unstable_mode_per_cm": "499i", "that_mode_mostly_changes": ["O13–H25", "O11–H25"], "free_energy_at_25_C_kJ_per_mol": {"ωB97M-V": 61.8, "PBE0-D3(BJ)": 59.0, "r²SCAN-D4": 52.4, "LC-ωPBE-D3(BJ)": 61.2, "ωB97M-V in C-PCM": 75.8}, "energy_without_thermal_terms_by_ωB97M-V_kJ_per_mol": -8.4, "centre": "P6", "centre's_charge": 2.25, "centre's_neighbours": [{"atoms": "P6–O5", "group": "O(P), which leaves", "length_ang": 1.708, "bond_order": 0.56, "charge": -0.95, "hydrogen_bonds_accepted": 0}, {"atoms": "P6–O7", "group": "O", "length_ang": 1.519, "bond_order": 0.99, "charge": -0.96, "hydrogen_bonds_accepted": 2, "angle_from_the_leaving_atom": 98}, {"atoms": "P6–O8", "group": "OH", "length_ang": 1.593, "bond_order": 0.8, "charge": -0.82, "hydrogen_bonds_accepted": 0, "angle_from_the_leaving_atom": 90}, {"atoms": "P6–O9", "group": "OH", "length_ang": 1.592, "bond_order": 0.81, "charge": -0.82, "hydrogen_bonds_accepted": 0, "angle_from_the_leaving_atom": 88}, {"atoms": "P6–F10", "group": "F", "length_ang": 1.824, "bond_order": 0.4, "charge": -0.61, "hydrogen_bonds_accepted": 1, "angle_from_the_leaving_atom": 170}], "other_changing_bonds": [{"atoms": "O1–H28", "length_ang": 1.035, "bond_order": 0.63}, {"atoms": "F10–H19", "length_ang": 1.7, "bond_order": 0.09}, {"atoms": "O11–H25", "length_ang": 1.207, "bond_order": 0.42}, {"atoms": "O13–H25", "length_ang": 1.211, "bond_order": 0.41}, {"atoms": "O14–H28", "length_ang": 1.505, "bond_order": 0.2}]}, {"point": "intermediate 1", "what": "an adduct", "molecules": "H₅P₂O₇F + H₃O⁺ + 3 H₂O", "free_energy_at_25_C_kJ_per_mol": {"ωB97M-V": 32.4, "PBE0-D3(BJ)": 34.3, "r²SCAN-D4": 29.9, "LC-ωPBE-D3(BJ)": 35.2, "ωB97M-V in C-PCM": 32.7}, "energy_without_thermal_terms_by_ωB97M-V_kJ_per_mol": -28.1, "centre": "P6", "centre's_charge": 2.27, "centre's_neighbours": [{"atoms": "P6–O5", "group": "O(P), which leaves", "length_ang": 1.896, "bond_order": 0.4, "charge": -0.97, "hydrogen_bonds_accepted": 0}, {"atoms": "P6–O7", "group": "O", "length_ang": 1.519, "bond_order": 0.99, "charge": -0.96, "hydrogen_bonds_accepted": 2, "angle_from_the_leaving_atom": 92}, {"atoms": "P6–O8", "group": "OH", "length_ang": 1.574, "bond_order": 0.83, "charge": -0.84, "hydrogen_bonds_accepted": 0, "angle_from_the_leaving_atom": 89}, {"atoms": "P6–O9", "group": "OH", "length_ang": 1.594, "bond_order": 0.8, "charge": -0.83, "hydrogen_bonds_accepted": 0, "angle_from_the_leaving_atom": 83}, {"atoms": "P6–F10", "group": "F", "length_ang": 1.67, "bond_order": 0.52, "charge": -0.58, "hydrogen_bonds_accepted": 1, "angle_from_the_leaving_atom": 172}]}, {"point": "saddle 2", "what": "Between the two ends of its descents, H17 moves from O12 to O8.", "unstable_mode_per_cm": "561i", "that_mode_mostly_changes": ["O12–H17", "O8–H17"], "free_energy_at_25_C_kJ_per_mol": {"ωB97M-V": 36.9, "PBE0-D3(BJ)": 37.0, "r²SCAN-D4": 32.6, "LC-ωPBE-D3(BJ)": 38.6, "ωB97M-V in C-PCM": 44.5}, "energy_without_thermal_terms_by_ωB97M-V_kJ_per_mol": -37.1, "centre": "P6", "centre's_charge": 2.28, "centre's_neighbours": [{"atoms": "P6–O5", "group": "O(P), which leaves", "length_ang": 1.778, "bond_order": 0.5, "charge": -0.96, "hydrogen_bonds_accepted": 0}, {"atoms": "P6–O7", "group": "OH", "length_ang": 1.589, "bond_order": 0.81, "charge": -0.82, "hydrogen_bonds_accepted": 0, "angle_from_the_leaving_atom": 88}, {"atoms": "P6–O8", "group": "OH", "length_ang": 1.544, "bond_order": 0.91, "charge": -0.89, "hydrogen_bonds_accepted": 1, "angle_from_the_leaving_atom": 94}, {"atoms": "P6–O9", "group": "OH", "length_ang": 1.601, "bond_order": 0.78, "charge": -0.82, "hydrogen_bonds_accepted": 1, "angle_from_the_leaving_atom": 88}, {"atoms": "P6–F10", "group": "F", "length_ang": 1.658, "bond_order": 0.53, "charge": -0.59, "hydrogen_bonds_accepted": 0, "angle_from_the_leaving_atom": 174}], "other_changing_bonds": [{"atoms": "O8–H17", "length_ang": 1.168, "bond_order": 0.46}, {"atoms": "O12–H17", "length_ang": 1.252, "bond_order": 0.38}]}, {"point": "intermediate 2", "what": "an adduct", "molecules": "H₅P₂O₇F + H₃O⁺ + 3 H₂O", "free_energy_at_25_C_kJ_per_mol": {"ωB97M-V": 18.8, "PBE0-D3(BJ)": 23.0, "r²SCAN-D4": 20.6, "LC-ωPBE-D3(BJ)": 22.7, "ωB97M-V in C-PCM": 23.2}, "energy_without_thermal_terms_by_ωB97M-V_kJ_per_mol": -65.3, "centre": "P6", "centre's_charge": 2.29, "centre's_neighbours": [{"atoms": "P6–O5", "group": "O(P), which leaves", "length_ang": 1.694, "bond_order": 0.57, "charge": -0.95, "hydrogen_bonds_accepted": 0}, {"atoms": "P6–O7", "group": "OH", "length_ang": 1.599, "bond_order": 0.79, "charge": -0.81, "hydrogen_bonds_accepted": 1, "angle_from_the_leaving_atom": 89}, {"atoms": "P6–O8", "group": "OH", "length_ang": 1.57, "bond_order": 0.85, "charge": -0.84, "hydrogen_bonds_accepted": 0, "angle_from_the_leaving_atom": 92}, {"atoms": "P6–O9", "group": "OH", "length_ang": 1.595, "bond_order": 0.8, "charge": -0.82, "hydrogen_bonds_accepted": 0, "angle_from_the_leaving_atom": 90}, {"atoms": "P6–F10", "group": "F", "length_ang": 1.673, "bond_order": 0.52, "charge": -0.59, "hydrogen_bonds_accepted": 0, "angle_from_the_leaving_atom": 179}]}, {"point": "saddle 3", "what": "Between the two ends of its descents, P6–O5 breaks and H17 moves from O8 to O1.", "unstable_mode_per_cm": "147i", "that_mode_mostly_changes": ["O5–P6"], "free_energy_at_25_C_kJ_per_mol": {"ωB97M-V": 28.3, "PBE0-D3(BJ)": 28.2, "r²SCAN-D4": 24.4, "LC-ωPBE-D3(BJ)": 35.1, "ωB97M-V in C-PCM": 29.3}, "energy_without_thermal_terms_by_ωB97M-V_kJ_per_mol": -50.8, "centre": "P6", "centre's_charge": 2.32, "centre's_neighbours": [{"atoms": "P6–O5", "group": "O(P), which leaves", "length_ang": 2.147, "bond_order": 0.25, "charge": -1.04, "hydrogen_bonds_accepted": 0}, {"atoms": "P6–O7", "group": "OH", "length_ang": 1.568, "bond_order": 0.85, "charge": -0.81, "hydrogen_bonds_accepted": 0, "angle_from_the_leaving_atom": 80}, {"atoms": "P6–O8", "group": "OH", "length_ang": 1.552, "bond_order": 0.88, "charge": -0.82, "hydrogen_bonds_accepted": 1, "angle_from_the_leaving_atom": 88}, {"atoms": "P6–O9", "group": "OH", "length_ang": 1.54, "bond_order": 0.91, "charge": -0.84, "hydrogen_bonds_accepted": 0, "angle_from_the_leaving_atom": 87}, {"atoms": "P6–F10", "group": "F", "length_ang": 1.586, "bond_order": 0.61, "charge": -0.55, "hydrogen_bonds_accepted": 0, "angle_from_the_leaving_atom": 173}], "other_changing_bonds": [{"atoms": "O1–H17", "length_ang": 1.551, "bond_order": 0.17}, {"atoms": "O8–H17", "length_ang": 1.025, "bond_order": 0.65}]}, {"point": "the products' complex", "molecules": "H₃PO₄ + HPO₃F⁻ + 2 H₃O⁺ + 2 H₂O", "free_energy_at_25_C_kJ_per_mol": {"ωB97M-V": -32.2, "PBE0-D3(BJ)": -43.4, "r²SCAN-D4": -44.0, "LC-ωPBE-D3(BJ)": -31.5, "ωB97M-V in C-PCM": -19.8}, "energy_without_thermal_terms_by_ωB97M-V_kJ_per_mol": -110.0, "centre": "P6", "centre's_charge": 2.3, "centre's_neighbours": [{"atoms": "P6–O5", "group": "O(P), which leaves", "length_ang": 3.517, "bond_order": 0, "charge": -0.98, "hydrogen_bonds_accepted": 2}, {"atoms": "P6–O7", "group": "O", "length_ang": 1.487, "bond_order": 1.13, "charge": -1.04, "hydrogen_bonds_accepted": 1}, {"atoms": "P6–O8", "group": "OH", "length_ang": 1.572, "bond_order": 0.81, "charge": -0.87, "hydrogen_bonds_accepted": 0}, {"atoms": "P6–O9", "group": "O", "length_ang": 1.516, "bond_order": 0.98, "charge": -0.98, "hydrogen_bonds_accepted": 2}, {"atoms": "P6–F10", "group": "F", "length_ang": 1.581, "bond_order": 0.61, "charge": -0.54, "hydrogen_bonds_accepted": 0}]}], "barrier": {"at_25_C_kJ_per_mol": {"ωB97M-V": 77.3, "PBE0-D3(BJ)": 80.9, "r²SCAN-D4": 71.4, "LC-ωPBE-D3(BJ)": 75.3, "ωB97M-V in C-PCM": 83.7}, "range_over_the_methods_kJ_per_mol": 12.3, "that_range_as_percent_of_ωB97M-V's_barrier": 16, "by_ωB97M-V_it_runs": "from the reactants' complex to saddle 1", "its_parts_by_ωB97M-V_kJ_per_mol": {"energy_in_a_vacuum": 79.6, "the_continuum": 1.5, "zero_point_energy": -6.0, "thermal_enthalpy": -1.6, "minus_T_times_entropy": 3.7}, "the_same_rise_by_the_structures'_B3LYP-D4_kJ_per_mol": 103.7}, "rates": [{"celsius": 25, "barrier_by_ωB97M-V_kJ_per_mol": 77.3, "log10_of_the_rate_per_second_with_1_mol_per_L_of_etchant_with_its_parts_together": {"ωB97M-V": -0.7, "PBE0-D3(BJ)": -1.4, "r²SCAN-D4": 0.3, "LC-ωPBE-D3(BJ)": -0.4, "ωB97M-V in C-PCM": -1.9}}, {"celsius": 80, "barrier_by_ωB97M-V_kJ_per_mol": 77.9, "log10_of_the_rate_per_second_with_1_mol_per_L_of_etchant_with_its_parts_together": {"ωB97M-V": 1.3, "PBE0-D3(BJ)": 0.8, "r²SCAN-D4": 2.2, "LC-ωPBE-D3(BJ)": 1.6, "ωB97M-V in C-PCM": -0.1}}], "net_reaction": {"about": "That bond's reaction with the neutral reagent, between separate molecules in the continuum with no explicit water, each at 1 mol/L but for water, which is pure. Against eight measured equilibria, ωB97M-V's net reactions are 28 kJ/mol (109%) too favourable for the four in which HF replaces a borate's OH, and 6 (47%) off on average for the rest. Against the NBS tables (Wagman et al., J. Phys. Chem. Ref. Data 11, Suppl. 2, 1982), ωB97M-V in SMD hydrates a lone HF 14 kJ/mol (43%) too weakly, and a water 4 kJ/mol (16%) too strongly, which by itself makes the side with HF too high.", "smiles": "F + O=P(O)(O)OP(=O)(O)O >> O=P(O)(O)F + O=P(O)(O)O", "free_energy_at_25_C_kJ_per_mol": {"ωB97M-V": -36.3, "PBE0-D3(BJ)": -32.7, "r²SCAN-D4": -38.3, "LC-ωPBE-D3(BJ)": -32.3, "CCSD(T)": -33.8, "ωB97M-V in C-PCM": -29.7}, "energy_without_thermal_terms_by_ωB97M-V_kJ_per_mol": -26.4}, "other_saddles_or_held_points": {"about": "These are the structures' own B3LYP-D4 energies, with no thermal terms, above the reactants' complex. None is on the paths above.", "list": [{"between": ["the products' complex", "intermediate 1"], "is_a_saddle": true, "energy_kJ_per_mol": 84.9, "changing_bonds_ang": ["O–P 2.03"]}, {"between": ["the reactants' complex", "intermediate 2"], "is_a_saddle": true, "energy_kJ_per_mol": 113.7, "changing_bonds_ang": ["P–F 1.90", "O–H 1.51", "O–H 1.03", "O–H 1.23", "O–H 1.20"]}]}, "starts_in_the_search": 8917, "series": ["PO(OH)₂ bound to a bridge, in which what changes is the group that leaves", "PO(OH)₂–OPO(OH)₂ with each etchant"], "structures_ang": {"the separate cluster": ["O -0.578 -0.201 -2.831", "P -0.527 -0.591 -1.422", "O -1.916 -0.694 -0.712", "O 0.151 -1.978 -1.102", "O 0.312 0.488 -0.564", "P 0.340 0.759 1.021", "O -0.863 0.176 1.643", "O 1.729 0.255 1.533", "O 0.574 2.297 1.148", "H -1.868 -0.530 0.266", "H 1.006 -2.145 -1.539", "H 1.813 -0.707 1.668", "H -0.173 2.870 0.891"], "the reactants' complex": ["O -2.235 0.129 0.274", "P -1.239 -0.660 -0.500", "O -1.199 -2.163 -0.123", "O -1.403 -0.660 -2.039", "O 0.244 -0.102 -0.265", "P 1.034 0.646 0.915", "O 0.971 2.116 0.756", "O 0.386 0.167 2.249", "O 2.481 0.106 0.781", "F -2.879 2.448 0.135", "O -0.620 3.158 -0.946", "O 2.713 -2.459 1.164", "O 0.135 -2.460 2.099", "O -0.713 1.634 -3.088", "H -0.752 -2.374 0.766", "H -1.191 0.218 -2.503", "H 3.438 -2.701 1.765", "H 2.615 -0.895 0.917", "H -2.623 1.468 0.191", "H -0.599 2.600 -1.791", "H -1.524 3.015 -0.544", "H 0.054 2.758 -0.279", "H 2.876 -2.959 0.347", "H 0.276 -0.831 2.356", "H 1.064 -2.681 1.846", "H -0.126 -3.063 2.813", "H 0.142 1.546 -3.546", "H -1.326 2.000 -3.749"], "saddle 1": ["O -0.442 1.119 2.411", "P -1.386 -0.086 2.168", "O -0.840 -1.409 2.592", "O -2.677 0.214 3.020", "O -1.876 -0.088 0.683", "P -1.206 0.122 -0.874", "O -0.129 -0.946 -0.800", "O -0.859 1.635 -0.519", "O -2.643 -0.224 -1.465", "F -0.726 0.529 -2.587", "O 2.300 -0.079 -0.901", "O -0.186 -2.926 0.717", "O 1.844 1.146 -2.925", "O 1.979 1.171 1.656", "H -0.887 -3.563 0.491", "H -3.123 1.060 2.837", "H -0.476 2.129 -1.264", "H -2.663 -0.170 -2.436", "H 0.863 1.007 -2.956", "H 2.979 -0.767 -1.009", "H 2.558 0.723 2.293", "H 1.397 -0.535 -0.825", "H -0.182 -2.167 -0.004", "H -0.480 -2.400 1.571", "H 2.170 0.566 -1.914", "H 1.988 2.104 -2.825", "H 2.169 0.751 0.791", "H 0.536 1.084 2.074"], "intermediate 1": ["O -1.452 2.471 1.576", "P -1.658 0.974 1.219", "O -0.773 0.055 2.119", "O -3.143 0.722 1.545", "O -1.298 0.720 -0.239", "P 0.120 -0.179 -1.120", "O 0.536 -0.892 0.156", "O 0.725 1.223 -1.501", "O -1.070 -0.747 -2.017", "F 1.252 -0.914 -2.103", "O 2.692 -2.096 0.564", "O -4.003 -1.664 1.549", "O 4.001 -1.508 -1.510", "O 0.101 3.520 -0.220", "H -0.127 -0.445 1.511", "H -3.471 -0.262 1.550", "H 0.386 2.028 -1.024", "H -0.748 -1.302 -2.749", "H 3.283 -1.100 -2.028", "H 2.538 -3.058 0.591", "H 0.922 3.944 0.082", "H 1.776 -1.621 0.382", "H -3.717 -2.156 2.336", "H -3.652 -2.167 0.795", "H 4.655 -0.803 -1.374", "H 3.299 -1.886 -0.260", "H -0.827 2.962 0.944", "H -0.347 4.181 -0.775"], "saddle 2": ["O -0.601 -0.347 -1.956", "P -1.843 0.272 -1.420", "O -2.977 -0.765 -1.060", "O -2.472 1.186 -2.533", "O -1.612 1.176 -0.175", "P -1.117 0.911 1.512", "O -1.925 2.223 1.898", "O 0.391 0.992 1.191", "O -1.863 -0.504 1.437", "F -0.821 0.682 3.126", "O 1.887 -1.242 1.154", "O 1.394 1.252 -0.991", "O 3.703 -0.136 -0.381", "O 0.539 -2.422 -0.585", "H -2.923 -1.053 -0.123", "H -3.309 1.630 -2.305", "H 0.834 1.173 0.125", "H -1.843 -1.009 2.269", "H -2.331 2.658 1.128", "H 1.302 -1.780 0.448", "H 1.342 -0.439 1.380", "H 4.433 0.356 0.031", "H 0.833 0.655 -1.545", "H 2.271 0.805 -0.894", "H 4.118 -0.713 -1.044", "H 2.675 -0.881 0.633", "H -0.170 -2.972 -0.215", "H 0.086 -1.711 -1.104"], "intermediate 2": ["O 1.289 -1.308 1.659", "P -0.045 -0.656 1.735", "O -0.259 -0.009 3.155", "O -1.262 -1.598 1.525", "O -0.099 0.498 0.673", "P -1.268 1.546 0.037", "O -1.736 0.387 -0.961", "O -0.170 2.559 -0.442", "O -1.935 1.662 1.481", "F -2.436 2.568 -0.586", "O 2.375 -0.753 -0.608", "O 2.413 1.867 -0.362", "O -1.121 -3.137 -0.493", "O 0.289 -1.303 -2.024", "H -1.010 0.615 3.195", "H -1.210 -2.240 0.711", "H 0.782 2.268 -0.335", "H -2.732 2.221 1.513", "H -2.466 0.646 -1.551", "H 1.597 -0.957 -1.243", "H 2.033 -1.028 0.316", "H 2.456 0.255 -0.567", "H 2.846 2.107 0.475", "H 2.896 2.357 -1.050", "H -0.564 -2.639 -1.135", "H -0.630 -3.950 -0.292", "H 0.365 -1.353 -2.991", "H -0.395 -0.626 -1.834"], "saddle 3": ["O 1.286 1.205 0.887", "P 0.285 0.828 1.961", "O -1.112 1.527 1.777", "O 0.840 1.413 3.320", "O 0.093 -0.680 2.017", "P 0.744 -2.174 0.620", "O 0.940 -2.962 1.962", "O 1.846 -1.186 0.155", "O -0.659 -2.081 -0.008", "F 1.243 -3.388 -0.270", "O 0.692 1.708 -1.584", "O -2.311 -0.122 0.109", "O 1.799 -0.333 -2.638", "O -1.875 1.440 -2.059", "H -1.712 0.983 1.182", "H 0.271 1.282 4.100", "H 1.745 -0.201 0.420", "H -1.290 -1.284 0.125", "H 2.026 -0.862 -1.850", "H 0.862 1.581 -0.590", "H -0.301 1.629 -1.758", "H -2.364 2.278 -2.008", "H -2.270 0.373 -0.750", "H -3.232 -0.407 0.228", "H 2.644 -0.152 -3.081", "H 1.153 0.912 -2.056", "H 0.710 -2.419 2.740", "H -2.051 1.093 -2.950"], "the products' complex": ["O -1.792 -0.094 -1.741", "P -1.344 -1.480 -1.197", "O -2.143 -2.427 -2.160", "O -1.925 -1.732 0.231", "O 0.145 -1.687 -1.219", "P 1.108 -0.900 2.071", "O 1.893 0.361 1.991", "O 1.526 -1.991 1.019", "O -0.402 -0.775 2.119", "F 1.538 -1.646 3.397", "O 1.744 1.710 -0.293", "O -1.579 1.426 1.947", "O 1.866 -0.040 -2.091", "O -0.928 2.005 -0.453", "H -1.995 -3.382 -2.035", "H -1.343 -1.414 0.997", "H 1.026 -1.938 0.150", "H -1.065 0.523 2.091", "H 2.384 2.438 -0.335", "H -1.445 0.728 -1.258", "H 1.864 1.255 0.590", "H 1.862 0.724 -1.371", "H -1.231 2.083 2.578", "H -1.346 1.741 0.994", "H 1.608 0.345 -2.949", "H 1.141 -0.718 -1.812", "H 0.067 2.029 -0.450", "H -1.233 2.855 -0.810"]}, "run_times": ["search by a learned potential (OrbMol-v2) plus a model of solvation (28 atoms): 1,107 s on 32 vCPUs (AMD EPYC).", "convergence of saddles, with the descents to their ends, by B3LYP-D4 in C-PCM water, in PySCF, 6 runs (28 atoms): 564 to 1,668 s each on 16 vCPUs (AMD EPYC, Intel Xeon).", "relaxation of the lowest candidates by B3LYP-D4 in C-PCM water, in PySCF, 6 runs (28 atoms): 86 to 498 s each on 16 vCPUs (AMD EPYC, Intel Xeon).", "vibrations by B3LYP-D4 in C-PCM water, in PySCF, 8 runs (28 atoms): 539 to 1,121 s each on 32 vCPUs (AMD EPYC, Intel Xeon).", "def2-TZVPD single points in PySCF, in four functionals in SMD water, and in ωB97M-V also in C-PCM and a vacuum, 12 runs (28 atoms): 598 to 1,152 s each on 8 vCPUs (AMD EPYC, Intel Xeon).", "search by a learned potential (OrbMol-v2) plus a model of solvation, 3 runs (13 to 15 atoms): 131 to 392 s each on 16 vCPUs (AMD EPYC, Intel Xeon).", "relaxation of the lowest candidates by B3LYP-D4 in C-PCM water, in PySCF, 9 runs (2 to 15 atoms): 12 to 165 s each on 4 vCPUs (AMD EPYC, Intel Xeon).", "vibrations by B3LYP-D4 in C-PCM water, in PySCF (13 atoms): 188 s on 16 vCPUs (Intel Xeon).", "vibrations by B3LYP-D4 in C-PCM water, in PySCF, 4 runs (2 to 15 atoms): 7 to 311 s each on 4 vCPUs (AMD EPYC).", "search by a learned potential (OrbMol-v2) plus a model of solvation, 3 runs (2 to 8 atoms): 11 to 161 s each on 4 vCPUs (AMD EPYC).", "def2-TZVPD single points in PySCF, in four functionals in SMD water, and in ωB97M-V also in C-PCM and a vacuum, 5 runs (2 to 15 atoms): 11 to 250 s each on 4 vCPUs (AMD EPYC)."]}